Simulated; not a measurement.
{"formula": "SrPdCr2O8", "space_group": "P-3", "property": "relaxed structure and formation energy", "method": {"name": "r²SCAN", "program": "dft", "known_error": "On oxides and halides in our tests, it missed measured formation enthalpies by 0.07 eV per atom and volumes by 1% on average. Its competing phases and elements may have used any of our builds. Put on one zero, their energies agreed within 0.13 meV per atom in nine of ten, but about one magnetic run in fifty ended in another state."}, "notes": ["A learned potential took the relaxation's first steps, and DFT finished it. No distortion of lower symmetry was looked for, except any that an order of spins or orbitals brings, so the crystal may be unstable against one.", "The hull is built from a list of measured and predicted phases of these elements, in the same method. Most of those were relaxed by a learned potential and then loosely by DFT, which in a few left the potential's cell as it was.", "In our tests the cohesive energies of 22 transition metals missed by 0.4 eV per atom on average, and a compound carries its elements' errors in proportion.", "A label such as O1 counts that element's sites, in the structure's order.", "Our list of phases has no other structure of this formula, so none was compared.", "r²SCAN can choose the wrong magnetic order, or give one to a crystal that really has none."], "caution": "Some of these results are doubtful; see the notes after them.", "values": {"formation_energy_eV_per_atom": -1.877, "energy_above_hull_meV_per_atom": 65, "cohesive_energy_eV_per_atom": 4.84, "band_gap_eV": 1.24, "gap_is_direct": false, "least_direct_gap_eV": 1.78, "density_g_per_cm3": 4.06, "volume_Å3_per_atom": 14.52, "magnetic_order": "ferromagnetic", "kind_of_order_is_decided_in_this_method": false, "net_moment_μB_per_formula_unit": 2.0, "dimensions_of_bonding": 3, "is_polar": false, "nearest_neighbours_Å": {"Cr–O": 1.62, "Pd–O": 2.13, "Sr–O": 2.66}, "neighbours": {"Sr": "12 O (6 at 2.66 and 6 at 3.08 Å)", "Pd": "6 O at 2.13 Å [PdO₆ octahedron, angles 81 to 99°]", "Cr": "4 O (1 at 1.62 and 3 at 1.65 Å) [CrO₄ tetrahedron]", "O1": "1 Cr at 1.62 Å and 3 Sr at 3.08 Å", "O2": "1 Cr at 1.65 Å, 1 Pd at 2.13 Å (Cr–O–Pd 146°) and 1 Sr at 2.66 Å"}, "shortest_distances_of_other_pairs_Å": {"Sr–Cr": 3.49, "Sr–Pd": 3.54, "Pd–Cr": 3.62}, "lowest_mixture_of_other_formulas": [{"formula": "SrCrO4", "space_group": "P2_1/c", "share_of_atoms": 0.5, "formation_energy_eV_per_atom": -2.553, "structure_is_from": "the Materials Project"}, {"formula": "Cr5O12", "space_group": "Pbcn", "share_of_atoms": 0.283, "formation_energy_eV_per_atom": -1.969, "structure_is_from": "the Materials Project"}, {"formula": "Pd2O3", "space_group": "Cmmm", "share_of_atoms": 0.167, "formation_energy_eV_per_atom": -0.51, "structure_is_from": "OQMD"}, {"formula": "PdO2", "space_group": "Pnnm", "share_of_atoms": 0.05, "formation_energy_eV_per_atom": -0.449, "structure_is_by_analogy": true}], "energy_above_that_mixture_meV_per_atom": 65}, "structure": {"cell": {"a": 5.335, "c": 7.07}, "sites": [["Sr", "1a", 0, 0, 0], ["Pd", "1b", 0, 0, 0.5], ["Cr", "2d", "1/3", "2/3", 0.2311], ["O", "2d", "1/3", "2/3", 1.0019], ["O", "6g", 0.0964, 0.3356, 0.3013]], "relaxed_in": "r²SCAN", "before_relaxation": {"source": "a calculated one from the Alexandria database", "space_group": "P-3", "cell": {"a": 5.5, "c": 7.073}, "sites": [["Sr", "1a", 0, 0, 0], ["Pd", "1b", 0, 0, 0.5], ["Cr", "2d", "1/3", "2/3", 0.2295], ["O", "2d", "1/3", "2/3", 0.9972], ["O", "6g", 0.1209, 0.3332, 0.2996]]}}, "notes_on_the_results": {"notes": ["Another state ties with parallel spins, which are shown by convention.", "Through its 12 O, Sr shares faces with 2 Pd, and edges with 6 Sr and 6 Cr. Through its 6 O, Pd shares faces with 2 Sr, and corners with 6 Cr. Through its 4 O, Cr shares edges with 3 Sr, and corners with 3 Pd.", "The formation energy is relative to fcc Sr (ferromagnetic in r²SCAN, unlike the real metal; the moments lower that metal by about 8 meV per Sr atom), fcc Pd (ferromagnetic in r²SCAN, unlike the real metal; the moments lower that metal by about 10 meV per Pd atom), antiferromagnetic bcc Cr and O₂ molecules.", "The magnetic order is undecided, since the lowest states are too close to rank with confidence.", "The gap depends on the order: in r²SCAN and on the same k-points, another state, with opposed spins and no net moment, has a gap that is 0.05 eV wider.", "The band gap runs from the top of the valence bands at L in the majority spin to the bottom of the conduction bands at a point near k = (0.38, −0.17, 0.17) in the other. The least direct gap within one spin lies at L. Here k is in the reciprocal axes of the conventional cell.", "Without a U, the gap in r²SCAN of a compound with moments on an open d shell can be several times too narrow."]}, "run_times": {"relaxation_and_ground_state": ["The learned potential PET-OMat, first guess at the structure, which DFT may not use (12 atoms): 8 s on 4 vCPUs (Intel Xeon).", "r²SCAN single point, 5 runs: from 6 s (12 atoms, 72 k-points, light settings) to 13 s (24 atoms, 36 k-points, spin-polarised, light settings) on 4 vCPUs (AMD EPYC), summing to 49 s.", "r²SCAN single point, 5 runs (spin-polarised): from 9 s (24 atoms, 36 k-points, light settings) to 19 s (48 atoms, 24 k-points, light settings) on 16 vCPUs (AMD EPYC), summing to 58 s.", "r²SCAN relaxation (12 atoms, 72 k-points, spin-polarised, 10 steps): 18 s on 16 vCPUs (AMD EPYC).", "r²SCAN single point with band energies, 2 runs (12 atoms, 294 k-points, spin-polarised): 9 s (bands at 31 k-points) and 12 s (bands at 71 k-points) on 16 vCPUs (AMD EPYC).", "Together these used 30 vCPU-minutes."]}}